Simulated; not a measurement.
{"formula": "SrPdGa3", "space_group": "Cmcm", "property": "electric field gradients and quadrupole couplings", "method": {"name": "r²SCAN", "program": "dft", "known_error": "In our tests on 74 crystals, 83 quadrupole couplings of various elements lay typically 10% from the measured ones, and within 25% four times in five, though small ones can be far off."}, "notes": ["The gradients are for atoms at rest. Vzz is the tensor's principal value of largest size. A coupling is the size of eQVzz/h, for the isotope's tabulated quadrupole moment Q (Stone, IAEA, INDC(NDS)-0833, 2021). A site's number counts its element's sites in the structure's order."], "caution": "Some of these results are doubtful; see the notes after them.", "values": {"sites": {"Sr": {"Vzz_1e21_V_per_m2": -1.68, "asymmetry": 0.42, "isotope": "87Sr", "quadrupole_coupling_size_MHz": 12.4, "highest_NQR_line_MHz": 2.03}, "Pd": {"Vzz_1e21_V_per_m2": null}, "Ga1": {"Vzz_1e21_V_per_m2": 2.66, "asymmetry": 0.73, "Vzz_axis": "along a", "isotope": "69Ga", "quadrupole_coupling_size_MHz": 11.0, "highest_NQR_line_MHz": 5.98}, "Ga2": {"Vzz_1e21_V_per_m2": 2.7, "asymmetry": 0.29, "Vzz_axis": "at 51° to its shortest bond (to Pd)", "isotope": "69Ga", "quadrupole_coupling_size_MHz": 11.2, "highest_NQR_line_MHz": 5.66}}}, "structure": {"cell": {"a": 6.437, "b": 10.433, "c": 6}, "sites": [["Sr", "4c", 0, 0.2356, 0.25], ["Pd", "4c", 0, 0.901, 0.25], ["Ga", "4c", 0, 0.6595, 0.25], ["Ga", "8e", 0.2799, 0, 0]], "relaxed_in": "r²SCAN", "starting_structure": "a calculated one from the Materials Project"}, "ground_state": {"method": "r²SCAN", "program": "dft", "energy_above_hull_meV_per_atom": 0, "magnetic_order": "none"}, "notes_on_the_results": {"notes": ["In 10²¹ V/m², Vzz comes out as +4.12 (asymmetry 0.28) at Pd. That isn't given as a value, since it's what is left of large parts that cancel, on which our codes have disagreed.", "By Löwdin's projections, Ga1's p orbital along the axis of Vzz holds 0.70 electrons, and the two across it 0.74 each on average; Ga2's p orbital along the axis of Vzz holds 0.65 electrons, and the two across it 0.71 each on average. These counts move charge from anions to cations, so they compare only between sites with like neighbours, and to about 0.03 electron. So small an imbalance says little about the gradient.", "At Sr, a coarser mesh of k-points may change the gradient by up to a quarter, or by 0.04 × 10²¹ V/m² where it is small."]}, "run_times": {"this_property": ["r²SCAN single point with electric field gradients, 2 runs (10 atoms): 7 s (972 k-points) and 34 s (2,112 k-points) on 16 vCPUs.", "r²SCAN single point (10 atoms, 448 k-points): 18 s on 4 vCPUs (AMD EPYC).", "Together these used 12 vCPU-minutes."]}}